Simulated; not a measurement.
{"step": "Ti(CH3)Cl3* + AlH2* → Ti(CH3)Cl2* + AlH2Cl*", "face": "γ-TiAl(110)", "about": "Part of a network of reactions for the thermal atomic layer deposition of TiAl on itself. The slab was cut from the crystal at rev-vdW-DF2's lattice (a = 2.808, c = 4.064 Å), and is 8.4 Å thick, with its lowest 57% of atoms held and Al outermost. Its indices are those of the usual four-atom cell, whose a is √2 times that one. In rev-vdW-DF2 it had the lowest surface energy, by only 1 to 3%, of 8 endings of 5 low-index faces that aren't polar, each in its smallest cell, at chemical potentials midway between those of the film's equilibria with its two neighbouring solids. In rev-vdW-DF2's tests of this slab with Cl, CO and an adatom, a finer k-mesh than the energies' moved an energy of adsorption by up to 0.02 eV (1.3%), a wider cell (where the site was the same) by 0.02 eV (1.4%), and more held layers by 0.09 eV (6.0%), where the percentages are of those energies' mean size. The film is taken to be this form of the crystal, though it may grow in another, or be amorphous. The clean slab has no moment in rev-vdW-DF2, but r²SCAN+rVV10 has a magnetic state that is 5 meV an atom lower, which isn't used.", "method": "Plane-wave PAW DFT in our DFT code. rev-vdW-DF2 made the structures and vibrations, from starts that learned potentials proposed, and r²SCAN+rVV10, optB88-vdW and RPBE are single points on those structures. optB88-vdW is close kin to rev-vdW-DF2, so their agreement shows little, and RPBE has no dispersion, so it binds large fragments too weakly. A star marks what is adsorbed. Each fragment is alone in its cell on a clean face, where a film that grows is crowded and rough. Energies are electronic, with no zero-point energy unless they say so. The slab is Al48Ti36, with its lowest 48 atoms held, in a cell of 1.37 nm² by 25 Å, with a dipole correction. Its k-mesh is 2×2 shifted for structures and 3×3 for energies, which are extrapolated from a Gaussian smearing of 0.2 eV. Each energy had a search for lower electronic states. rev-vdW-DF2's also tested for a magnet, and the other methods have spin only where it found one. Wavenumbers are with the slab held still, so by the reduced mass the stretch of a bond to one of its atoms is too low, by up to about half where that atom is much the lighter. Reactants and products are each at their lowest found, and apart, from runs that aren't among those timed here. For a metal complex that any cycle doses, a whole silane, H2, O2, O3 and N2O, that is only among the forms in which it lands from the gas. Atoms count as bonded within 1.22 times the sum of their covalent radii plus 0.1 Å, and hollows of different stacking aren't told apart.", "search": "The learned potential PET-MAD began 18 scans and 40 guesses with the bonds half made, and refined the lowest, which it also tried at 24 other places. Another learned potential climbed from 32 copies of the lowest tops. DFT tried 2 of the lowest paths, and a lower one may exist. Moves between sites and conformers are taken to be faster than the step. One calculator jumped between all these structures, which is the likely cause of any warning on its trajectory's energy.", "known_errors": ["Against 15 barriers of small molecules on Ru, Rh, Ir and NiAl, derived from measurements (three are those of functionals that match molecular beams, one of them RPBE), the mean absolute error was 0.41 eV (46% of the mean size) in rev-vdW-DF2, 0.50 (55%) in r²SCAN+rVV10, 0.35 (39%) in optB88-vdW and 0.16 (18%) in RPBE. On average rev-vdW-DF2 put the 7 from the gas 0.56 eV (77%) too low, the 5 splittings on the surface 0.29 eV (31%) too low and the 3 recombinations 0.28 eV (22%) too high. In rev-vdW-DF2, 29 differences between them of over 0.2 eV (0.87 on average) were 58% off, and 86% had the right sign. So rev-vdW-DF2 missed our pass mark (0.2 eV and 25%, with differences under 50% off and 85% right in sign). RPBE met it. Trends between faces are barely tested. No measured case had a halogen, a precursor or a large ligand, or was on Mo or a silicide.", "In all 26 whole reactions that were checked against tabulated enthalpies (of metal halides, carbonyls and RuO₄), all four methods put the way from the gaseous precursor to the film too far uphill, by a mean 1.6 to 1.9 eV a molecule (47% to 57% of the mean size). Their spread doesn't show this error, and how it's shared among the steps is unknown.", "A random 162 steps were searched again on PET-MAD alone, about three times as hard and from another seed. In rev-vdW-DF2 its top was over 0.1 eV lower (about 14% of a typical barrier) in 24, and that much higher in 11. Only 10 of the lower ones were converged saddles that lead to the products, and those were at most 0.5 eV lower.", "As a test of the program alone, VASP made r²SCAN+rVV10 single points on the same structures for 1099 steps of smaller fragments without spin. Its barriers differed from our DFT code's by a mean 0.004 eV (0.6% of their mean size), and by at most 0.03."], "outcome": "The top is a saddle that was converged on DFT's forces, with a negative curvature along its mode. DFT relaxations from its two sides gave the structures before and after it. Those could stop at 0.05 eV/Å, so either may be a shelf and no true minimum.", "top_above_the_reactants_eV": {"rev-vdW-DF2": 0.39, "r²SCAN+rVV10": 0.4, "optB88-vdW": 0.39, "RPBE": 0.4, "range": "0.01 eV, 3% of their mean size (0.01 eV without RPBE)"}, "reaction_energy_eV": {"rev-vdW-DF2": 0.0, "r²SCAN+rVV10": 0.03, "optB88-vdW": 0.03, "RPBE": -0.11, "range": "0.14 eV, of values near zero (0.03 eV without RPBE)", "signs": "too near zero to tell"}, "rates": {"about": "By transition-state theory, at kT/h over the highest in free energy of the top and the two sides, with no tunnelling, diffusion or count of equivalent paths. Where two fragments meet, a constant is per site, and is to be multiplied by both coverages. The adsorbate's atoms vibrate harmonically on a rigid slab, with imaginary modes and those under 50 cm⁻¹ raised to that, which understates the entropy of what is loosely bound.", "°C": [200, 300, 400], "forward": {"rev-vdW-DF2_zero_point_change_to_the_top_eV": -0.01, "rev-vdW-DF2_prefactor_over_the_top_at_300_°C_per_s": "6.4e+12", "log10_rate_constant_per_s": {"rev-vdW-DF2": [8.8, 9.5, 10.0], "r²SCAN+rVV10": [8.6, 9.4, 9.9], "optB88-vdW": [8.8, 9.5, 10.0], "RPBE": [8.7, 9.4, 9.9], "range": [0.2, 0.1, 0.1], "range_without_RPBE": [0.2, 0.1, 0.1]}}, "backward": {"rev-vdW-DF2_zero_point_change_to_the_top_eV": -0.04, "rev-vdW-DF2_prefactor_over_the_top_at_300_°C_per_s": "1.4e+12", "log10_rate_constant_per_s": {"rev-vdW-DF2": [8.4, 9.1, 9.6], "r²SCAN+rVV10": [8.6, 9.2, 9.7], "optB88-vdW": [8.7, 9.3, 9.8], "RPBE": [7.1, 8.0, 8.7], "range": [1.6, 1.3, 1.1], "range_without_RPBE": [0.3, 0.2, 0.2]}}}, "in_rev-vdW-DF2": {"apart": {"Ti(CH3)Cl3*": "Ti to 4 Al and 1 Ti; C to 1 Al; Cl to 1 Al (×3)", "AlH2*": "Al to 4 Al and 1 Ti; H to 1 Al", "AlH2Cl*": "Al to 4 Al and 1 Ti; H to 1 Al and 2 Ti; H to 1 Al", "Ti(CH3)Cl2*": "Ti to 4 Al and 1 Ti; C to 1 Al; Cl to 1 Al (×2)"}, "along_the_path": {"before": {"eV_against_the_top_on_the_structures_mesh": -0.36, "parting_Ti1–Cl6_Å": 2.43, "forming_Cl6–Al9_Å": 3.13, "bonded": "Ti to 4 Al and 1 Ti; C to 1 Al; Cl to 1 Al (×3); Al to 3 Al and 1 Ti; H to 1 Al"}, "top": {"eV_against_the_top_on_the_structures_mesh": 0.0, "parting_Ti1–Cl6_Å": 3.5, "forming_Cl6–Al9_Å": 2.31, "bonded": "Ti to 4 Al and 1 Ti; C to 1 Al; Cl to 1 Al (×3); Al to 3 Al and 1 Ti; H to 1 Al"}, "after": {"eV_against_the_top_on_the_structures_mesh": -0.24, "parting_Ti1–Cl6_Å": 4.77, "forming_Cl6–Al9_Å": 2.16, "bonded": "Ti to 4 Al and 1 Ti; C to 1 Al; Cl to 1 Al (×2); Al to 4 Al and 1 Ti; H to 1 Al (×2)"}}, "at_the_top": {"bonds_to_the_slab_Å": {"Ti1–Ti(s)": [2.65], "Ti1–Al(s)": [2.74, 2.84, 2.91, 2.96], "C2–Al(s)": [2.17], "Cl6–Al(s)": [2.61], "Cl7–Al(s)": [2.48], "Cl8–Al(s)": [2.38], "Al9–Al(s)": [2.59, 2.77, 2.92], "Al9–Ti(s)": [2.75], "H10–Al(s)": [1.75]}, "own_bonds_Å": {"Ti1–C2": 2.27, "Ti1–Cl7": 2.37, "Ti1–Cl8": 2.43, "Cl6–Al9": 2.31, "Al9–H10": 1.76, "Al9–H11": 1.63}, "bader_charge_e": -2.11, "bader_charges_e": {"Ti1": 1.13, "C2": -0.72, "Cl6": -0.85, "Cl7": -0.74, "Cl8": -0.76, "Al9": 1.36}, "work_function_eV": {"clean": 4.29, "with_it": 4.62}, "d_band_centre_of_the_bonded_atoms_when_clean_eV": 1.13, "largest_move_of_a_slab_atom_Å": 0.17, "wavenumbers_cm-1": "65i 58 82 83 98 118 136 149 153 163 188 196 245 266 274 279 323 330 387 408 484 566 625 630 1189 1202 1282 1348 1385 1690 2814 2933 3007", "structure_Å": "Ti1 0.00 0.00 1.43; C2 1.63 1.33 2.28; H3 1.20 2.30 2.55; H4 2.73 1.40 2.39; H5 1.37 0.60 3.09; Cl6 2.85 -1.69 2.54; Cl7 -1.19 -1.80 2.41; Cl8 -1.60 1.55 2.39; Al9 3.90 -3.40 1.40; H10 2.52 -4.44 1.73; H11 5.09 -4.04 2.30; Ti(s) -0.02 -0.13 -1.21; Al(s) 2.11 -1.54 0.04; Al(s) -2.08 -1.55 0.11; Al(s) 2.06 1.26 0.15; Al(s) -2.14 1.28 0.08; Ti(s) 4.04 -2.95 -1.31; Al(s) 6.12 -4.35 0.03; Al(s) 1.90 -4.40 0.10"}}, "doubts": ["Some of these results are doubtful; see the notes after them."], "notes_on_the_results": {"doubts": ["AlH2Cl* is 0.14 eV higher in rev-vdW-DF2 in the lowest pose found with no bond past the usual limit.", "Ti(CH3)Cl2* has a moment, but r²SCAN+rVV10 would make the whole slab a magnet. So that method ran without spin, and its energy includes rev-vdW-DF2's change with spin, of -0.01 eV.", "Ti(CH3)Cl2* has a moment in RPBE that differs from rev-vdW-DF2's by over 2 μB, so that energy may include the slab's own magnetism."]}, "run_times": ["a search for a fragment's poses with the learned potential PET-MAD (92 atoms): 930 s on 16 vCPUs (AMD EPYC).", "a search for a step's saddles with the learned potential PET-MAD (95 atoms): 552 s on 16 vCPUs (AMD EPYC).", "rev-vdW-DF2 search for a saddle and its ends in our DFT code, with the learned potential PET-MAD choosing the steps (95 atoms): 985 s on 16 vCPUs (AMD EPYC).", "rev-vdW-DF2 relaxation of a slab in our DFT code (84 atoms): 24 s on 16 vCPUs (AMD EPYC).", "rev-vdW-DF2 single point on a slab in our DFT code, with a search for lower electronic states, 3 runs (84 to 95 atoms): 22 to 500 s each on 16 vCPUs (AMD EPYC, Intel Xeon).", "r²SCAN+rVV10 single point on a slab in our DFT code, with a search for lower electronic states, 2 runs (84 to 95 atoms): 85 to 133 s each on 16 vCPUs (AMD EPYC).", "optB88-vdW single point on a slab in our DFT code, with a search for lower electronic states, 2 runs (84 to 95 atoms): 35 to 85 s each on 16 vCPUs (AMD EPYC, Intel Xeon).", "RPBE single point on a slab in our DFT code, with a search for lower electronic states, 2 runs (84 to 95 atoms): 26 to 67 s each on 16 vCPUs (AMD EPYC, Intel Xeon).", "searches for saddles and their ends with a learned potential, and not DFT (95 atoms): 10 s on one shared H100.", "rev-vdW-DF2 force constants of an adsorbate by finite differences in our DFT code, 2 runs (95 atoms): 389 to 586 s each on 16 vCPUs (AMD EPYC)."]}